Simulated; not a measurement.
{"formula": "Sr8ZnGa2", "space_group": "C2/m", "property": "magnetic moments under pressure", "method": {"name": "r²SCAN, from cells of slightly less and more volume with the shape and atoms relaxed, at 0 K", "program": "dft", "known_error": "In our tests of r²SCAN on three strongly magnetic metals, the net moment's fall with pressure was within 12% of the measured one in two of them, but three times too small in YFe₂, and in 29 crystals whose d ln m/d ln V was 1 or more, another meta-GGA found no magnetic order in half, and typically differed by a factor of two in the rest."}, "caution": "The crystal's structure or ground state is in some doubt; see the notes after the results.", "values": {"log_moment_slope_with_log_volume": 5.21, "hydrostatic_bulk_modulus_GPa": 16.7}, "structure": {"cell": {"a": 20.401, "b": 5.59, "c": 7.883, "beta": 107.63}, "sites": [["Sr", "4i", 0.0968, 0, 0.4454], ["Sr", "4i", 0.17, 0, 0.9643], ["Sr", "4i", 0.293, 0, 0.6804], ["Sr", "4i", 0.4638, 0, 0.2043], ["Zn", "2a", 0, 0, 0], ["Ga", "4i", 0.3151, 0, 0.2927]], "relaxed_in": "r²SCAN", "starting_structure": "a calculated one from the Alexandria database"}, "ground_state": {"method": "r²SCAN", "program": "dft", "energy_above_hull_meV_per_atom": 28, "magnetic_order": "ferromagnetic", "kind_of_order_is_decided_in_this_method": false}, "notes_on_the_results": {"notes": ["With 2% less and more volume (steps of 0.02 in ln V), and the shape and atoms relaxed, in the same magnetic order, the pressure changes by +0.35 and −0.32 GPa, which is a bulk modulus of 16.7 GPa. Each 1% of volume changes a by 0.55%, b by 0.14% and c by 0.23%, and the angles too.", "The integral of the spin density's size, which is 0.18 μB per atom, changes by −10.41% when squeezed and by +10.45% when stretched, so d ln m/d ln V is 5.21. The net moment changes by −0.037 and +0.034 μB per formula unit.", "The remaining notes are on the crystal's structure and ground state.", "The magnetic order is undecided, since a rougher run with opposed spins, which are slight within the atomic spheres, ended near or below parallel spins and wasn't followed up. DFT often gives a metal weak moments that the real one lacks, so this one's may not be real."]}, "run_times": {"this_property": ["r²SCAN relaxation in a fixed cell, 9 runs (11 atoms, 200 k-points, spin-polarised): from 60 s (2 steps) to 2.0 min (3 steps) on 16 vCPUs (AMD EPYC), summing to 13 min."]}}